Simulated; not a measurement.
{"formula": "NiAlAm3S7", "space_group": "P6_3", "property": "effective masses", "method": {"name": "r²SCAN without spin–orbit coupling or phonons, as the bare bands' conductivity masses, averaged over each edge's carriers at 300 K", "program": "The DFT code and BoltzTraP2 26.3.1"}, "notes": ["A carrier's mass is the harmonic mean over directions.", "The distance to the next band is the least at one k-point, among the states within 0.1 eV of the edge.", "A density-of-states mass is that of one band with both spins which would hold as many carriers.", "The moments are held in their order, which a real crystal may have lost at 300 K. Another order, even of nearly the same energy, can halve or double a heavy mass.", "In reality an actinide's 5f bands are much changed by spin–orbit coupling and by correlation, which are left out, so the figures for any edge that is made of them are only a rough guide.", "Coordinates of k are in the reciprocal axes of the conventional cell.", "The remaining notes are on the crystal's structure and ground state.", "Nearly all the compounds of Am from which the hull is built are copies of like elements' compounds, so a missing competing phase is likelier than usual.", "A partly filled 5f shell has several states in r²SCAN, and a calculation can end in one that is up to 0.1 eV per atom above the lowest, with another gap and another ranking of the magnetic orders. In our tests against measurement, r²SCAN bound trivalent americium too weakly, by about 0.8 eV for each Am atom, and tetravalent by 0.4. So it can make americium divalent where it really isn't.", "The ground state's moments on americium are the spins alone, without the orbital moments that spin–orbit coupling brings. In trivalent americium, the usual kind, the orbital moment cancels the spin, so americium may really have no moment.", "r²SCAN puts the filled 5f levels of americium too high and the empty ones too low, so the real gap may be much wider than r²SCAN's.", "With spin–orbit coupling a gap in r²SCAN is usually too narrow, so it needn't be nearer the real one than the gap without.", "r²SCAN can choose the wrong magnetic order, or give one to a crystal that really has none."], "caution": "Some of these results are doubtful; see the notes after them.", "values": {"electron_mass_mₑ": 17, "electron_masses_by_direction_mₑ": {"in the ab plane": 17, "along c": 16}, "electron_density_of_states_mass_mₑ": 13, "effective_density_of_conduction_states_at_300_K_per_cm3": 1.2e+21, "conduction_bottom_at": "near k = (0.11, 0.11, 0.33)", "distance_to_the_next_conduction_band_of_its_spin_eV": 0.0, "distance_to_the_conduction_bottom_of_the_other_spin_eV": 0.92, "hole_mass_mₑ": 8.2, "hole_masses_by_direction_mₑ": {"in the ab plane": 9.8, "along c": 6.2}, "hole_density_of_states_mass_mₑ": 7.3, "effective_density_of_valence_states_at_300_K_per_cm3": 5e+20, "valence_top_at": "M", "distance_to_the_next_valence_band_of_its_spin_eV": 0.0, "distance_to_the_valence_top_of_the_other_spin_eV": 0.41}, "structure": {"cell": {"a": 9.761, "c": 6.23}, "sites": [["Ni", "2a", 0, 0, 0], ["Al", "2b", "1/3", "2/3", 0.0904], ["Am", "6c", 0.1459, 0.3764, 0.661], ["S", "2b", "1/3", "2/3", 0.4501], ["S", "6c", 0.0937, 0.2229, 0.2603], ["S", "6c", 0.0935, 0.573, 0.9433]], "relaxed_in": "r²SCAN", "starting_structure": "a guess, made by putting other elements into another crystal's structure, with its cell estimated from like compounds, by learned potentials and a fit to DFT's volumes"}, "ground_state": {"method": "r²SCAN", "program": "dft", "energy_above_hull_meV_per_atom": 18, "magnetic_order": "ferrimagnetic"}, "notes_on_the_results": {"notes": ["Spin–orbit coupling, which is left out, takes much of r²SCAN's gap, so the real masses may be far from these, and even several times lighter.", "HSE06 puts the conduction bottom at Γ, so the electrons' masses may differ from these.", "HSE06 puts the valence top at A, so the holes' masses may differ from these.", "The gap of these bands, 0.14 eV, is well under HSE06's, 1.40, so their edges may be other states than the real ones, or have other shapes.", "The real crystal may be a metal, without these band edges.", "The remaining notes are on the crystal's structure and ground state.", "In its magnetic order, a distortion shifts atoms by up to 0.02 Å, which is averaged out in the structure that is given."], "on_the_method": {"known_error": "We have no test on magnets or on bands as narrow as its electrons' and holes', whose masses depend strongly on the functional, and whose real carriers often hop as small polarons."}}, "run_times": {"this_property": ["r²SCAN single point with band energies, 8 runs (24 atoms, 72 k-points, spin-polarised): from 2.9 min (bands at 49 k-points) to 12 min (bands at 208 k-points) on 16 vCPUs (Intel Xeon), summing to 60 min.", "BoltzTraP2, band interpolation and Boltzmann transport (24 atoms, 20 bands, 247 irreducible k-points): 6 s on 4 vCPUs (AMD EPYC).", "Together these used 16 vCPU-hours."]}}